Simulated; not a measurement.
{"formula": "Sr2MgZn6", "space_group": "P-3m1", "property": "electric field gradients and quadrupole couplings", "method": {"name": "r²SCAN", "program": "dft", "known_error": "In our tests on 74 crystals, 83 quadrupole couplings of various elements lay typically 10% from the measured ones, and within 25% four times in five, though small ones can be far off."}, "notes": ["The gradients are for atoms at rest. Vzz is the tensor's principal value of largest size. A coupling is the size of eQVzz/h, for the isotope's tabulated quadrupole moment Q (Stone, IAEA, INDC(NDS)-0833, 2021)."], "caution": "Some of these results are doubtful; see the notes after them.", "values": {"sites": {"Sr": {"Vzz_1e21_V_per_m2": -0.89, "asymmetry": 0.0, "isotope": "87Sr", "quadrupole_coupling_size_MHz": 6.54, "highest_NQR_line_MHz": 1.09}, "Mg": {"Vzz_1e21_V_per_m2": 0.2, "asymmetry": 0.0, "isotope": "25Mg", "quadrupole_coupling_size_MHz": 0.954, "highest_NQR_line_MHz": 0.286}, "Zn": {"Vzz_1e21_V_per_m2": -1.81, "asymmetry": 0.66, "Vzz_axis": "at 40° to its shortest bond (to Zn)", "isotope": "67Zn", "quadrupole_coupling_size_MHz": 5.34, "highest_NQR_line_MHz": 1.5}}}, "structure": {"cell": {"a": 6.015, "c": 6.164}, "sites": [["Sr", "2d", "1/3", "2/3", 0.1469], ["Mg", "1a", 0, 0, 0], ["Zn", "6i", 0.1816, 0.8184, 0.6442]], "relaxed_in": "r²SCAN", "starting_structure": "a calculated one from the Alexandria database"}, "ground_state": {"method": "r²SCAN", "program": "dft", "energy_above_hull_meV_per_atom": 74, "magnetic_order": "none"}, "notes_on_the_results": {"notes": ["At Zn, a coarser mesh of k-points changes the gradient by 6%.", "At Sr and Mg, a coarser mesh of k-points may change the gradient by up to a quarter, or by 0.04 × 10²¹ V/m² where it is small."]}, "run_times": {"this_property": ["r²SCAN single point with electric field gradients, 2 runs (9 atoms): 8 s (1,188 k-points) and 15 s (2,250 k-points) on 16 vCPUs (AMD EPYC)."]}}